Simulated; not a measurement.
{"formula": "TbDyS2Cl2", "space_group": "Pmm2", "property": "relaxed structure and formation energy", "method": {"name": "r²SCAN+rVV10", "program": "our DFT code", "known_error": "On layered crystals in our tests, it missed measured formation enthalpies by 0.08 eV per atom and volumes by 1.9% on average. Its competing phases and elements may have used any of our builds. Put on one zero, their energies agreed within 0.13 meV per atom in nine of ten, but about one magnetic run in fifty ended in another state."}, "notes": ["A learned potential took the relaxation's first steps, and DFT finished it. No distortion of lower symmetry was looked for, except any that an order of spins or orbitals brings, so the crystal may be unstable against one.", "The hull is built from a list of measured and predicted phases of these elements, in the same method. Most of those were relaxed by a learned potential and then loosely by DFT, which in a few left the potential's cell as it was.", "A label such as S1 counts that element's sites, in the structure's order.", "Our list of phases has no other structure of this formula, so none was compared.", "Tb and Dy are calculated as trivalent, with their 4f electrons held in the core, so those moments and levels are left out. Their PAW files are pslibrary's, regenerated with an added f projector that was set by agreement with VASP.", "Holding 4f in the core leaves false steps in formation energy from one lanthanide to the next. The energy above the hull mostly cancels these steps. A frozen 4f shell overstates the lanthanides' contraction. In our r²SCAN tests against measured cells, insulators' volumes were typically 2% too large with Pr or Nd and 1 to 2% too small with Dy to Tm, against 0.5% too large with Y, La or Lu.", "The gap in r²SCAN+rVV10 is usually too narrow, but the 4f levels that are left out, above all Pr's and Tb's, can really lie inside a wide gap, and make the real one narrower still."], "caution": "Some of these results are doubtful; see the notes after them.", "values": {"formation_energy_eV_per_atom": -2.546, "energy_above_hull_meV_per_atom": 27, "band_gap_eV": 3.14, "gap_is_direct": true, "least_direct_gap_eV": 3.14, "density_g_per_cm3": 4.77, "volume_Å3_per_atom": 26.46, "magnetic_order_without_4f_moments": "none", "dimensions_of_bonding": 2, "is_polar": true, "nearest_neighbours_Å": {"Dy–Cl": 2.66, "Tb–Cl": 2.67, "Dy–S": 2.71, "Tb–S": 2.71}, "neighbours": {"Tb": "2 Cl at 2.67 Å and 4 S (2 at 2.71 and 2 at 2.75 Å) [TbCl₂S₄ octahedron, angles 83 to 97°]", "Dy": "2 Cl at 2.66 Å and 4 S (2 at 2.71 and 2 at 2.74 Å) [DyCl₂S₄ octahedron, angles 84 to 98°]", "S1": "2 Tb at 2.71 Å and 2 Dy at 2.74 Å", "S2": "2 Dy at 2.71 Å and 2 Tb at 2.75 Å", "Cl1": "2 Dy at 2.66 Å (98° apart)", "Cl2": "2 Tb at 2.67 Å (97° apart)"}, "lowest_mixture_of_other_formulas": [{"formula": "Tb3S2Cl5", "space_group": "Pnma", "share_of_atoms": 0.556, "formation_energy_eV_per_atom": -2.638, "structure_is_by_analogy": true}, {"formula": "Dy2S3", "space_group": "Pnma", "share_of_atoms": 0.278, "formation_energy_eV_per_atom": -2.443, "structure_is_from": "the Materials Project"}, {"formula": "DySCl", "space_group": "P2_1/c", "share_of_atoms": 0.167, "formation_energy_eV_per_atom": -2.569, "structure_is_from": "the Materials Project"}], "energy_above_that_mixture_meV_per_atom": 27}, "structure": {"cell": {"a": 4.003, "b": 5.343, "c": 7.423}, "sites": [["Tb", "1a", 0, 0, 0], ["Dy", "1d", 0.5, 0.5, 0.3153], ["S", "1b", 0, 0.5, 0.0632], ["S", "1c", 0.5, 0, 0.2548], ["Cl", "1b", 0, 0.5, 0.5512], ["Cl", "1c", 0.5, 0, 0.762]], "relaxed_in": "r²SCAN+rVV10", "before_relaxation": {"source": "a calculated one from the Open Quantum Materials Database", "space_group": "Pmm2", "cell": {"a": 4.015, "b": 5.359, "c": 8.441}, "sites": [["Tb", "1a", 0, 0, 0], ["Dy", "1d", 0.5, 0.5, 0.2787], ["S", "1b", 0, 0.5, 0.056], ["S", "1c", 0.5, 0, 0.2234], ["Cl", "1b", 0, 0.5, 0.488], ["Cl", "1c", 0.5, 0, 0.7904]]}}, "notes_on_the_results": {"notes": ["The crystal's relaxation moved far from the starting structure.", "Through its 4 S and 2 Cl, Tb shares edges with 2 Tb and 4 Dy, and corners with 2 Tb (Tb–S–Tb 160°). Through its 4 S and 2 Cl, Dy shares edges with 4 Tb and 2 Dy, and corners with 2 Dy (Dy–S–Dy 161°).", "The strongest bonds, judged by their lengths, form layers, and the shortest contact between those is Cl–Cl at 3.69 Å.", "The formation energy is relative to hcp Tb (taken without spin, though weak 5d moments would lower that metal by about 20 meV per atom in r²SCAN with 4f frozen), hcp Dy (taken without spin, though weak 5d moments would lower that metal by about 20 meV per atom in r²SCAN with 4f frozen), orthorhombic S₈ and Cl₂ molecules.", "No moments survive from a start with parallel spins.", "The band gap is direct, at Γ. The valence bands are as high at the zone-boundary point k = (0, 0, 0.5), to within 0.01 eV. Here k is in the reciprocal axes of the conventional cell."]}, "run_times": {"relaxation_and_ground_state": ["The learned potential PET-OMat, first guess at the structure, which DFT may not use (6 atoms): 8 s on 4 vCPUs (Intel Xeon).", "Our DFT code, r²SCAN+rVV10 single point (6 atoms, 48 k-points, spin-polarised): 27 s on 4 vCPUs (Intel Xeon).", "Our DFT code, r²SCAN+rVV10 relaxation, 2 runs (6 atoms): 12 s (72 k-points, 2 steps) and 24 s (48 k-points, 8 steps) on 4 vCPUs (Intel Xeon).", "Our DFT code, r²SCAN+rVV10 relaxation (6 atoms, 315 k-points, 2 steps): 14 s on 16 vCPUs (Intel Xeon).", "Our DFT code, r²SCAN+rVV10 single point with band energies, 2 runs (6 atoms, 72 k-points): 14 s (bands at 17 k-points) and 17 s (bands at 93 k-points) on 4 vCPUs (Intel Xeon).", "Together these used 11 vCPU-minutes."]}}